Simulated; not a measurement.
{"formula": "Mg(BF4)F", "space_group": "C2/c", "property": "surface energy and band edges", "of": {"face": "(1 0 0)", "termination": "F, with MgBF3 at 1.14 Å beneath it as cut"}, "method": {"name": "r²SCAN on a slab, with HSE06 for the band edges that are marked so", "program": "dft", "known_error": "In our tests on ten faces, ionisation energies were on average 0.4 eV off in HSE06 and 0.8 in r²SCAN, and up to 1.1 and 1.7 too low (MgO), and seven faces' affinities 0.3 and 0.4 eV off on average, and up to 0.9 and 1.2; the surface energy is untested."}, "notes": ["The band edges are the crystal's own, and leave out the face's states in the gap.", "The cut breaks 7.8 Mg–F (2.05 Å) bonds per nm², for the two new faces together.", "The slab is bare and stoichiometric. A learned potential (PET-OMat) chose its cut and starting positions, from which r²SCAN relaxed it, with its middle held. A reconstruction may have been missed.", "The remaining notes are on the crystal's structure and ground state.", "The gap of a halide in r²SCAN is typically 25 to 35% too narrow, by our tests."], "caution": "Some of these results are doubtful; see the notes after them.", "values": {"surface_energy_J_per_m2": 0.33, "ionisation_energy_eV": 9.82, "electron_affinity_eV": 1.35, "ionisation_energy_hse06_eV": 10.99, "electron_affinity_hse06_eV": 1.07, "gap_at_face_eV": 8.36, "empty_surface_states_below_conduction_bottom_eV": 0.12, "tensile_surface_stress_averaged_over_directions_N_per_m": 0.5, "outer_atoms_move_out_from_slab_middle_A": {"F": 0.0}}, "structure": {"cell": {"a": 7.327, "b": 7.101, "c": 7.19, "beta": 119.55}, "sites": [["Mg", "4a", 0, 0, 0], ["B", "4e", 0, 0.3886, 0.25], ["F", "4e", 0, 0.9233, 0.25], ["F", "8f", -0.0049, 0.2749, 0.0875], ["F", "8f", 0.1786, 0.5019, 0.3365]], "relaxed_in": "r²SCAN", "starting_structure": "a calculated one from the Alexandria database", "slab": {"atoms": 84, "thickness_A": 19.1, "surface_cell": {"a": 7.19, "b": 7.1, "gamma": 90.0}}}, "ground_state": {"method": "r²SCAN", "program": "dft", "energy_above_hull_meV_per_atom": 16, "magnetic_order": "none"}, "notes_on_the_results": {"notes": ["The lowest of the face's empty states lies only 1.46 eV under the vacuum level, and so may reach well outside the face.", "The gap is wider than any in our tests, so the band edges may be off by more than in those."]}, "run_times": {"this_property": ["The learned potential PET-OMat, first guess at the structure, which DFT may not use (14 atoms): 8 s on 4 vCPUs (Intel Xeon).", "The learned potential PET-OMat, screening and relaxations of candidate slabs, 3 runs (at most 128 atoms): from 2.4 min (1 face) to 13 min (13 faces) on 16 vCPUs (AMD EPYC), summing to 18 min.", "r²SCAN relaxation in a fixed cell, 5 runs (cell with vacuum): from 19 s (70 atoms, 9 k-points, 5 steps) to 27 s (84 atoms, 9 k-points, 5 steps) on 16 vCPUs, summing to 1.9 min.", "r²SCAN relaxation in a fixed cell (42 atoms, 9 k-points, cell with vacuum, 4 steps): 57 s on 4 vCPUs (Intel Xeon Platinum 8259CL).", "r²SCAN single point, 5 runs (cell with vacuum): from 10 s (56 atoms, 9 k-points) to 19 s (70 atoms, 12 k-points) on 16 vCPUs (AMD EPYC), summing to 74 s.", "r²SCAN single point, 7 runs: from 6 s (14 atoms, 72 k-points) to 32 s (42 atoms, 9 k-points, cell with vacuum) on 4 vCPUs, summing to 2.4 min.", "r²SCAN single point with band energies, 3 runs (cell with vacuum): from 29 s (70 atoms, 9 k-points, bands at 20 k-points) to 56 s (84 atoms, 9 k-points, bands at 16 k-points) on 16 vCPUs, summing to 2.1 min.", "r²SCAN single point with band energies, 2 runs (14 atoms, bands at 1 k-point): 6 s (32 k-points) and 6 s (45 k-points) on 4 vCPUs (Intel Xeon).", "HSE06 single point with band energies (14 atoms, 32 k-points, bands at 1 k-point): 9 s on 16 vCPUs (AMD EPYC).", "HSE06 single point, 3 runs (cell with vacuum): from 26 s (42 atoms, 4 k-points) to 45 s (56 atoms, 4 k-points) on 16 vCPUs, summing to 1.8 min.", "Together these used 7.0 vCPU-hours.", "These runs were for 3 cuts of its faces together."]}}